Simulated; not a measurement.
{"step": "Ir(CH2CHCH2)(CH2CCH2)* → Ir(CH2CHCH2)* + CH2CCH2*", "face": "IrSi(011)", "about": "Part of a network of reactions for the thermal atomic layer deposition of IrSi on itself. The slab was cut from the crystal at rev-vdW-DF2's lattice (a = 5.556, b = 3.295, c = 6.265 Å), and is 7.4 Å thick, with its lowest 50% of atoms held and Si outermost. In rev-vdW-DF2 it had the lowest surface energy, by only 1 to 3%, of 38 endings of 9 low-index faces that aren't polar, each in its smallest cell, at chemical potentials midway between those of the film's equilibria with its two neighbouring solids. In rev-vdW-DF2's tests of this slab with Cl, CO and an adatom, a finer k-mesh than the energies' moved an energy of adsorption by up to 0.03 eV (1.6%), and more held layers by 0.07 eV (4.1%), where the percentages are of those energies' mean size.", "method": "Plane-wave PAW DFT in our DFT code. rev-vdW-DF2 made the structures and vibrations, from starts that learned potentials proposed, and r²SCAN+rVV10, optB88-vdW and RPBE are single points on those structures. optB88-vdW is close kin to rev-vdW-DF2, so their agreement shows little, and RPBE has no dispersion, so it binds large fragments too weakly. A star marks what is adsorbed. Each fragment is alone in its cell on a clean face, where a film that grows is crowded and rough. Energies are electronic, with no zero-point energy unless they say so. The slab is Ir48Si48, with its lowest 48 atoms held, in a cell of 1.57 nm² by 25 Å, with a dipole correction. Its k-mesh is 2×2 shifted for structures and 2×2 shifted for energies, which are extrapolated from a Gaussian smearing of 0.2 eV. Each energy had a search for lower electronic states. rev-vdW-DF2's also tested for a magnet, and the other methods have spin only where it found one. Wavenumbers are with the slab held still, so by the reduced mass the stretch of a bond to one of its atoms is too low, by up to about half where that atom is much the lighter. Reactants and products are each at their lowest found, and apart, from runs that aren't among those timed here. Atoms count as bonded within 1.22 times the sum of their covalent radii plus 0.1 Å, and hollows of different stacking aren't told apart.", "search": "The learned potential PET-MAD began 32 scans, and refined the lowest, which it also tried at 24 other places. Another learned potential climbed from 32 copies of the lowest tops. DFT tried 1 of the lowest paths, and a lower one may exist. Moves between sites and conformers are taken to be faster than the step. One calculator jumped between all these structures, which is the likely cause of any warning on its trajectory's energy.", "known_errors": ["Against 15 barriers of small molecules on Ru, Rh, Ir and NiAl, derived from measurements (three are those of functionals that match molecular beams, one of them RPBE), the mean absolute error was 0.41 eV (46% of the mean size) in rev-vdW-DF2, 0.50 (55%) in r²SCAN+rVV10, 0.35 (39%) in optB88-vdW and 0.16 (18%) in RPBE. On average rev-vdW-DF2 put the 7 from the gas 0.56 eV (77%) too low, the 5 splittings on the surface 0.29 eV (31%) too low and the 3 recombinations 0.28 eV (22%) too high. In rev-vdW-DF2, 29 differences between them of over 0.2 eV (0.87 on average) were 58% off, and 86% had the right sign. So rev-vdW-DF2 missed our pass mark (0.2 eV and 25%, with differences under 50% off and 85% right in sign). RPBE met it. Trends between faces are barely tested. No measured case had a halogen, a precursor or a large ligand, or was on Mo or a silicide.", "In all 26 whole reactions that were checked against tabulated enthalpies (of metal halides, carbonyls and RuO₄), all four methods put the way from the gaseous precursor to the film too far uphill, by a mean 1.6 to 1.9 eV a molecule (47% to 57% of the mean size). Their spread doesn't show this error, and how it's shared among the steps is unknown.", "A random 162 steps were searched again on PET-MAD alone, about three times as hard and from another seed. In rev-vdW-DF2 its top was over 0.1 eV lower (about 14% of a typical barrier) in 24, and that much higher in 11. Only 10 of the lower ones were converged saddles that lead to the products, and those were at most 0.5 eV lower.", "As a test of the program alone, VASP made r²SCAN+rVV10 single points on the same structures for 1099 steps of smaller fragments without spin. Its barriers differed from our DFT code's by a mean 0.004 eV (0.6% of their mean size), and by at most 0.03."], "outcome": "The top is a saddle that was converged on DFT's forces, with a negative curvature along its mode. DFT relaxations from its two sides gave the structures before and after it. Those could stop at 0.05 eV/Å, so either may be a shelf and no true minimum.", "top_above_the_reactants_eV": {"rev-vdW-DF2": 0.86, "r²SCAN+rVV10": 0.86, "optB88-vdW": 0.81, "RPBE": 0.77, "range": "0.09 eV, 11% of their mean size (0.05 eV without RPBE)"}, "reaction_energy_eV": {"rev-vdW-DF2": 0.31, "r²SCAN+rVV10": 0.24, "optB88-vdW": 0.31, "RPBE": 0.23, "range": "0.08 eV, 29% of their mean size (0.07 eV without RPBE)", "signs": "agree"}, "rates": {"about": "By transition-state theory, at kT/h over the highest in free energy of the top and the two sides, with no tunnelling, diffusion or count of equivalent paths. Where two fragments meet, a constant is per site, and is to be multiplied by both coverages. The adsorbate's atoms vibrate harmonically on a rigid slab, with imaginary modes and those under 50 cm⁻¹ raised to that, which understates the entropy of what is loosely bound.", "°C": [200, 300, 400], "forward": {"rev-vdW-DF2_zero_point_change_to_the_top_eV": -0.05, "rev-vdW-DF2_prefactor_over_the_top_at_300_°C_per_s": "7.4e+12", "log10_rate_constant_per_s": {"rev-vdW-DF2": [4.2, 5.8, 6.8], "r²SCAN+rVV10": [4.1, 5.7, 6.8], "optB88-vdW": [4.7, 6.1, 7.2], "RPBE": [5.2, 6.5, 7.5], "range": [1.1, 0.8, 0.7], "range_without_RPBE": [0.6, 0.4, 0.4]}}, "backward": {"rev-vdW-DF2_zero_point_change_to_the_top_eV": -0.04, "rev-vdW-DF2_prefactor_over_the_top_at_300_°C_per_s": "2.3e+12", "log10_rate_constant_per_s": {"rev-vdW-DF2": [7.0, 7.9, 8.6], "r²SCAN+rVV10": [6.1, 7.2, 8.0], "optB88-vdW": [7.4, 8.3, 8.9], "RPBE": [7.1, 8.0, 8.7], "range": [1.3, 1.1, 0.9], "range_without_RPBE": [1.3, 1.1, 0.9]}}}, "in_rev-vdW-DF2": {"apart": {"Ir(CH2CHCH2)(CH2CCH2)*": "Ir to 4 Ir and 2 Si; C to 1 Si (×2); C to 1 Ir", "Ir(CH2CHCH2)*": "Ir to 4 Ir and 2 Si", "CH2CCH2*": "C to 1 Ir; C to 1 Ir and 1 Si; C to 1 Si"}, "along_the_path": {"before": {"eV_against_the_top_on_the_structures_mesh": -0.79, "parting_Ir1–C13_Å": 2.18, "bonded": "Ir to 4 Ir and 2 Si; C to 1 Si (×2); C to 1 Ir"}, "top": {"eV_against_the_top_on_the_structures_mesh": 0.0, "parting_Ir1–C13_Å": 3.37, "bonded": "Ir to 4 Ir and 2 Si; C to 1 Si (×2); C to 1 Ir and 2 Si"}, "after": {"eV_against_the_top_on_the_structures_mesh": -0.08, "parting_Ir1–C13_Å": 3.7, "bonded": "Ir to 4 Ir and 2 Si; C to 1 Si (×2); C to 2 Ir and 2 Si"}}, "at_the_top": {"bonds_to_the_slab_Å": {"Ir1–Si(s)": [2.26, 2.54], "Ir1–Ir(s)": [2.78, 2.78, 2.89, 2.91], "C10–Si(s)": [1.89], "C13–Ir(s)": [2.05], "C13–Si(s)": [2.28, 2.36], "C14–Si(s)": [1.88]}, "own_bonds_Å": {"Ir1–C2": 2.17, "Ir1–C5": 2.14, "C2–C5": 1.43, "Ir1–C7": 2.18, "C5–C7": 1.43, "C10–C13": 1.49, "C13–C14": 1.52}, "bader_charge_e": -1.86, "bader_charges_e": {"Ir1": -0.37, "C2": -0.12, "C5": -0.07, "C7": -0.11, "C10": -0.62, "C13": -0.24, "C14": -0.62}, "work_function_eV": {"clean": 4.95, "with_it": 4.43}, "d_band_centre_of_the_bonded_atoms_when_clean_eV": -2.11, "largest_move_of_a_slab_atom_Å": 0.33, "wavenumbers_cm-1": "86i 77 95 107 116 140 152 192 275 302 363 390 395 469 561 575 604 685 695 746 770 897 902 911 916 921 946 991 1009 1021 1099 1126 1157 1191 1360 1367 1371 1446 1447 2913 2936 2965 2998 3017 3020 3061 3101 3105", "structure_Å": "Ir1 0.00 0.00 0.93; C2 -0.37 -0.88 2.87; H3 -1.37 -0.59 3.19; H4 -0.14 -1.94 3.02; C5 0.69 0.07 2.95; H6 1.73 -0.23 3.13; C7 0.37 1.41 2.55; H8 -0.59 1.84 2.86; H9 1.17 2.13 2.42; C10 -3.91 -1.18 1.91; H11 -4.66 -0.99 2.70; H12 -3.13 -1.86 2.26; C13 -3.36 0.04 1.25; C14 -3.34 1.40 1.91; H15 -2.52 1.49 2.65; H16 -4.30 1.63 2.42; Si(s) -0.16 0.01 -1.60; Ir(s) 1.93 1.17 -0.91; Ir(s) -2.46 -0.26 -0.57; Ir(s) -0.44 -2.24 -0.65; Ir(s) -0.73 2.21 -0.58; Si(s) 1.78 -1.13 0.11; Si(s) -4.45 -1.64 0.16; Si(s) -3.05 2.13 0.20"}}, "run_times": ["a search for a fragment's poses with the learned potential PET-MAD (112 atoms): 755 s on 16 vCPUs (AMD EPYC).", "a search for a step's saddles with the learned potential PET-MAD (112 atoms): 976 s on 16 vCPUs (AMD EPYC).", "rev-vdW-DF2 search for a saddle and its ends in our DFT code, with the learned potential PET-MAD choosing the steps (112 atoms): 1,706 s on 16 vCPUs (Intel Xeon).", "rev-vdW-DF2 relaxation of a slab in our DFT code (96 atoms): 55 s on 16 vCPUs (AMD EPYC).", "rev-vdW-DF2 single point on a slab in our DFT code, with a search for lower electronic states, 3 runs (96 to 112 atoms): 29 to 626 s each on 16 vCPUs (AMD EPYC, Intel Xeon).", "r²SCAN+rVV10 single point on a slab in our DFT code, with a search for lower electronic states, 2 runs (96 to 112 atoms): 116 to 218 s each on 16 vCPUs (AMD EPYC, Intel Xeon).", "optB88-vdW single point on a slab in our DFT code, with a search for lower electronic states, 2 runs (96 to 112 atoms): 31 to 52 s each on 16 vCPUs (AMD EPYC, Intel Xeon).", "RPBE single point on a slab in our DFT code, with a search for lower electronic states, 2 runs (96 to 112 atoms): 21 to 47 s each on 16 vCPUs (AMD EPYC, Intel Xeon).", "searches for saddles and their ends with a learned potential, and not DFT (112 atoms): 38 s on one shared H100.", "rev-vdW-DF2 force constants of an adsorbate by finite differences in our DFT code, 3 runs (112 atoms): 616 to 1,049 s each on 16 vCPUs (AMD EPYC, Intel Xeon)."]}